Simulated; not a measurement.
{"formula": "ZnSiP2", "space_group": "I-42d", "property": "point defect", "of": {"defect": "interstitial P"}, "method": {"name": "r²SCAN supercell at one k-point, searched from several starting structures in PBEsol, corrected for its size, and set against HSE06's band edges", "program": "VASP 6.6.1, with our DFT code for the band edges and the permittivity, and pydefect 0.10.1 for the correction", "known_error": "This sort of defect wasn't checked systematically, but donors' levels deeper than 0.1 eV were 0.4 eV from measured ones on average, and anion vacancies' 0.6 eV; formation energies were 0.5 eV off for Schottky and Frenkel pairs, nearly all in halides, and a like calculation of neutral oxygen vacancies was 0.8 eV off."}, "notes": ["Charges from +3 to −3 were calculated, in a supercell of 48 atoms whose images lie 10.0 Å apart. There, at one mean-value k-point, away from Γ, VASP relaxed 23 defect structures with PBEsol, and then, with r²SCAN, the best at each charge that the defect held. A relaxation stops, often at its first step in the second functional, once it is predicted to gain under 4 meV more in the first or 8 meV in the second, and that gain is counted. One that runs out of steps may have up to 50 meV left. The size correction (after Kumagai and Oba) uses a static permittivity of 11.2 to 11.3 by axis.", "The remaining notes are on the crystal's structure and ground state.", "The gap in r²SCAN is typically 20 to 30% too narrow, by our tests."], "caution": "Some of these results are doubtful; see the notes after them.", "values": {"host_band_gap_eV": 1.99, "stable_charges": [2, 1, 0, -1], "transition_levels": [{"charges": "+2/+1", "above_valence_band_eV": 0.16, "below_conduction_band_eV": 1.83}, {"charges": "+1/0", "above_valence_band_eV": 0.95, "below_conduction_band_eV": 1.04}, {"charges": "0/-1", "above_valence_band_eV": 1.35, "below_conduction_band_eV": 0.64}], "formation_energy_with_fermi_level_at_valence_band_top_eV": {"+3": 2.86, "+2": 2.4, "+1": 2.56, "0": 3.51, "-1": 4.86}, "formation_energy_with_fermi_level_in_mid_gap_eV": 3.51, "growth_for_these_energies": {"favours_the_defect": "most", "chemical_potentials_from_elements_at_0_K_eV": {"P": 0.0}, "in_equilibrium_with": ["elemental P"]}, "opposite_growth": {"chemical_potentials_from_elements_at_0_K_eV": {"P": -0.81}, "in_equilibrium_with": ["elemental Si", "elemental Zn"], "adds_to_formation_energy_eV": 0.81}, "unpaired_electrons": {"+2": 1, "+1": 0, "0": 1, "-1": 0}, "capture_of_a_carrier": {"charge_before": 1, "captures": "electron", "zero_phonon_line_eV": 1.04, "relaxation_energy_eV": 0.81, "mean_phonon_energy_meV": null, "huang_rhys_factor": null, "classical_barrier_to_nonradiative_capture_eV": null, "emission_peak_if_radiative_eV": null, "emission_width_at_300_K_eV": null}}, "structure": {"cell": {"a": 5.378, "c": 10.466}, "sites": [["Zn", "4a", 0, 0, 0], ["Si", "4b", 0, 0, 0.5], ["P", "8d", 0.2668, 0.25, 0.125]], "relaxed_in": "r²SCAN", "starting_structure": "a calculated one from the Open Quantum Materials Database"}, "ground_state": {"method": "r²SCAN", "program": "our DFT code", "energy_above_hull_meV_per_atom": 0, "magnetic_order": "none"}, "notes_on_the_results": {"notes": ["Aligned by the mean electrostatic potential, HSE06's valence-band top lies 0.33 eV below r²SCAN's, and its conduction-band bottom 0.10 eV above r²SCAN's, whose gap is 1.57 eV with the supercell's settings. Unless it is said below, a deep level stays put while those edges move, so its depth changes by that edge's shift.", "At a charge of −1, it has 1 Si at 2.11 Å, 1 P at 2.11 Å and 1 Zn at 2.51 Å, and one P atom has moved 0.8 Å away from it. At a charge of 0, with one unpaired electron and 60% of the atoms' spin on two P, it has 1 P at 2.08 Å, 1 Si at 2.15 Å and 1 Zn at 2.52 Å, and one P atom has moved 0.7 Å away from it. At a charge of +1, it has 2 P at 2.18 to 2.21 Å and 1 Zn at 2.23 Å, and one Zn atom has moved 1.0 Å away from it. At a charge of +2, with one unpaired electron and 46% of the atoms' spin on two P, it has 2 P at 2.17 to 2.22 Å and 1 Zn at 2.31 Å, and one Zn atom has moved 1.0 Å away from it.", "At a charge of +3 it or the atoms near it can rearrange, but the best such structure that was found misses being stable by 0.46 eV where it comes nearest: it has 2 P at 2.18 to 2.41 Å and 2 Zn at 2.43 to 2.53 Å, and one Zn atom has moved 0.9 Å away from it.", "At a charge of +1 the defect can capture an electron from the conduction-band bottom, which frees 1.04 eV. The atoms then rearrange, by 23.6 amu^½ Å in mass-weighted distance, and give 0.81 eV to phonons, so the emission peaks at 0.23 eV. Of that relaxation, 0.03 eV is the correction for the cell's size, mostly for the ions' polarisation beyond it. The motion and its forces are only those within the cell. An atom moves by 1.5 Å or more, so that distance is too long if a like site lies nearer. By the forces that set off that motion, the phonons' mean energy is 15 meV, and so the Huang–Rhys factor is 53. That makes the band 0.26 eV wide at half its height in the cold, and 0.49 eV at 300 K. The two states' parabolas cross 0.02 eV up, which is the classical barrier to capture without light. Any error in HSE06's gap passes into these energies. One pair of parabolas doesn't describe so long a move, so the phonons' energy, the Huang–Rhys factor and the barrier can't be trusted. By these energies so much of what the capture frees goes to phonons that it would hardly give light, so its peak and width are only for information. In our tests in GaN, this method's emission peaks were 0.15 to 0.9 eV too low.", "That near the valence-band top, and at so high a charge, (+2/+1) may not lie in the gap at all, given the error of the correction for the cell's size.", "With the Fermi level at the valence-band top, the formation energy is 8.96 eV at a charge of −2 and 11.68 eV at −3. By these runs those charges are never stable, and in a larger cell the defect may not keep them.", "The size correction reaches 2.1 eV, so the energy at a charge of +3 is less sure. The level (+2/+1) lies inside r²SCAN's own valence band, and would leave the gap if it moved with that edge to HSE06's. Each charge's spin was chosen in PBEsol, at a k-point that splits degenerate levels, so a higher one may be the true one. Only its likeliest places were calculated, so a lower one may have been missed. Only the nearest neighbours are listed, so longer bonds may be left out."]}, "run_times": {"this_property": ["Our DFT code, r²SCAN single point (8 atoms, 75 k-points): 4 s on 4 vCPUs (AMD EPYC).", "Our DFT code, HSE06 single point with band energies (8 atoms, 75 k-points, bands at 2 k-points): 25 s on 16 vCPUs (AMD EPYC).", "Our DFT code, r²SCAN single point with band energies (8 atoms, 147 k-points, bands at 4 k-points): 4 s on 4 vCPUs (AMD EPYC).", "Our DFT code, r²SCAN DFPT Γ-point phonons, permittivity and Born charges with their ground state (8 atoms, 5×5×5 k-mesh, further k-points of its own for the field's response): 18 s on 16 vCPUs (AMD EPYC).", "pydefect, finite-size charge corrections, 33 runs: 2 to 3 s each on 4 vCPUs (AMD EPYC), summing to 71 s.", "Its runs, timed or not, include those on the perfect crystal, and any on an element, but not those behind its hull of competing phases."]}}